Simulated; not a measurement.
{"formula": "Ga7BN8", "space_group": "Cm", "property": "point defect", "of": {"defect": "Si on Ga's site", "site": ["Ga", "2a", 0.5184, 0, 0.0025]}, "method": {"name": "DD-RSH-CAM supercell at one k-point, with the atoms relaxed from where r²SCAN left them after a search in PBEsol, and corrected for its size", "program": "VASP 6.6.1, with our DFT code for the band gap and the permittivities, and pydefect 0.10.1 for the correction", "known_error": "Seventeen donors' levels were 0.19 eV from measured ones on average, but the six deeper than 0.1 eV were 0.4 off and the worst 1.7; those tests had no relaxation in the hybrid."}, "notes": ["Only the nearest neighbours are listed, so longer bonds may be left out. An element's sites are numbered in the order in which the structure lists them.", "A shallow level's depth isn't the hybrid's own, since the model takes its mass and permittivity from the study in r²SCAN.", "The remaining notes are on the crystal's structure and ground state.", "The gap in r²SCAN is typically 20 to 30% too narrow, by our tests."], "caution": "Some of these results are doubtful; see the notes after them.", "values": {"host_band_gap_eV": 3.85, "stable_charges": [1, 0], "transition_levels": [{"charges": "+1/0", "above_valence_band_eV": 3.82, "below_conduction_band_eV": 0.03, "kind": "shallow donor"}]}, "structure": {"cell": {"a": 10.127, "b": 6.215, "c": 7.377, "beta": 133.1}, "sites": [["Ga", "2a", 0, 0, 0], ["Ga", "2a", 0.0972, 0, 0.6761], ["Ga", "2a", 0.5184, 0, 0.0025], ["Ga", "4b", 0.2661, 0.2506, 0.5136], ["Ga", "4b", 0.3446, 0.2446, 0.1737], ["B", "2a", 0.5934, 0, 0.6744], ["N", "2a", 0.3287, 0, 0.0038], ["N", "2a", 0.4301, 0, 0.6711], ["N", "2a", 0.792, 0, 0.9683], ["N", "2a", 0.9101, 0, 0.6752], ["N", "4b", 0.0777, 0.2775, 0.5267], ["N", "4b", 0.1548, 0.2452, 0.1754]], "relaxed_in": "r²SCAN", "starting_structure": "an ordered model of a disordered alloy, made by putting other elements into a structure from the Materials Project or the Crystallography Open Database and relaxing it with the learned potential PET-OMat"}, "ground_state": {"method": "r²SCAN", "program": "our DFT code", "energy_above_hull_meV_per_atom": 136, "magnetic_order": "none"}, "notes_on_the_results": {"notes": ["Charges from +1 to −1 were calculated, in a supercell of 64 atoms whose images lie 9.6 Å apart. There, at one mean-value k-point, away from Γ, VASP relaxed 38 defect structures with PBEsol, and then, with r²SCAN, the best at each charge that the defect held. A relaxation stops, often at its first step in the second functional, once it is predicted to gain under 4 meV more in the first or 8 meV in the second, and that gain is counted. One that runs out of steps may have up to 50 meV left. The size correction (after Kumagai and Oba) uses a static permittivity of 10.2 to 10.7 by axis. Each of three sites of Ga had its own search through the charges. The numbers here are for the site Ga3, on which the defect costs least in r²SCAN, to within 0.05 eV, at a charge of +1. Of the five sites that Ga has, only three were calculated.", "VASP then relaxed the perfect cell and three of the defect's structures in DD-RSH-CAM, on the same lattice. The perfect cell's atoms moved by up to 0.01 Å, which gained 0.01 eV, and the defect's structures were given the same moves beforehand. The valence-band top is the perfect cell's highest level, moved by r²SCAN's step from its k-point to the true top. The gap of 3.85 eV is DD-RSH-CAM's by our DFT code on r²SCAN's structure, plus the 0.03 eV by which relaxing widened it at the cell's k-point. DD-RSH-CAM's share of exact exchange falls from 100% at short range to 18% at long range, which is the inverse of the crystal's electronic permittivity, and is half way between at 0.3 Å.", "With r²SCAN, VASP also ran the states that are stable or nearly so in a larger supercell, of 128 atoms whose images lie 11.9 Å apart, but at a charge of −1, a carrier that was held in the first cell didn't stay localised there. So they all keep the first cell's energies, of which that state's is less sure than usual.", "As the Fermi level rises through the gap, the defect's charge goes from +1 to 0. (+1/0) is shallow: no deeper state of its electron was found, and a hydrogen-like model with a calculated band mass of 0.23 free-electron masses binds it by roughly 0.029 eV. No negative state was found to be stable in the gap (though the crossing (+1/−1) lies only 0.07 eV inside the conduction band).", "Counting from the valence-band top, the study from r²SCAN's energies, in HSE06's gap of 3.4 eV, has (+1/0) shallow, about 0.029 eV from the conduction-band bottom by a hydrogen-like model.", "At a charge of +1, it has 4 N at 1.75 to 1.79 Å, where Ga had 4 N at 1.90 to 1.95 Å.", "The defect's own relaxation in DD-RSH-CAM gained 0.01 eV at +1, 0.01 eV at 0 and 0.03 eV at −1.", "The levels on the other sites are only for information, and are from r²SCAN's energies, counted from HSE06's valence-band top. On Ga4 it costs 0.18 eV more in mid-gap, and has (+1/0) at 3.19 eV. On Ga5 it costs 0.30 eV more in mid-gap, and has (+1/0) at 3.21 eV."]}, "run_times": {"this_property": ["Our DFT code, r²SCAN DFPT permittivity and Born charges with their ground state (16 atoms, 100 k-points, further k-points of its own for the field's response): 20 s on 16 vCPUs (AMD EPYC).", "Our DFT code, RPA@r²SCAN dielectric matrix at one q-point with its ground state (16 atoms, 4 k-points, 707 empty bands, 150 eV screening cutoff): 18 s on 16 vCPUs (Intel Xeon).", "Our DFT code, DD-RSH-CAM single point (16 atoms, 63 k-points): 60 s on 16 vCPUs (AMD EPYC).", "Our DFT code, DD-RSH-CAM's screened stand-in single point with band energies (16 atoms, 63 k-points, bands at 2 k-points): 73 s on 16 vCPUs (AMD EPYC).", "Our DFT code, r²SCAN single point (16 atoms, 63 k-points): 9 s on 4 vCPUs (AMD EPYC 9R45).", "Our DFT code, HSE06 single point with band energies (16 atoms, 63 k-points, bands at 2 k-points): 90 s on 16 vCPUs (AMD EPYC).", "Our DFT code, r²SCAN single point with band energies (16 atoms, 108 k-points, bands at 4 k-points): 35 s on 4 vCPUs (Intel Xeon).", "Our DFT code, r²SCAN DFPT Γ-point phonons, permittivity and Born charges with their ground state (16 atoms, 100 k-points, further k-points of its own for the field's response): 64 s on 16 vCPUs (AMD EPYC).", "pydefect, finite-size charge corrections, 44 runs: 2 to 5 s each on 4 vCPUs, summing to 2.0 min.", "Its runs, timed or not, include those on the perfect crystal, and the semilocal search for the defect's structures."]}}